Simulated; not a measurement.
{"formula": "ScSbSe3", "space_group": "R3m", "property": "quasiparticle band gap", "method": {"name": "G₀W₀ from r²SCAN, without phonons or spin–orbit coupling, but for the values that name the coupling", "program": "dft", "known_error": "In our tests on 16 semiconductors with heavy atoms, none an oxide, G₀W₀ from r²SCAN missed the measured band gap by 0.2 eV on average without spin–orbit coupling, and by 0.13 with it."}, "notes": ["For the gap with spin–orbit coupling, each band edge is moved as the coupling moves it in r²SCAN.", "The DFT code gives the quasiparticle levels, and our own scripts extrapolate them in plane waves and k-points and interpolate them onto a denser mesh of k-points.", "Coordinates of k are in the reciprocal axes of the conventional cell."], "values": {"band_gap_eV": 1.31, "gap_type": "direct", "valence_top_at": "zone-boundary point k = (0, 0, 1.5)", "conduction_bottom_at": "zone-boundary point k = (0, 0, 1.5)", "least_direct_gap_eV": 1.31, "numerical_error_eV": 0.06, "quasiparticle_weight_at_valence_top": 0.76, "quasiparticle_weight_at_conduction_bottom": 0.78, "gap_between_the_same_states_in_r²SCAN_eV": 1.12, "gap_between_the_same_states_with_bare_exchange_eV": 4.5, "band_gap_with_spin_orbit_eV": 1.06, "least_direct_gap_with_spin_orbit_eV": 1.06}, "structure": {"cell": {"a": 3.935, "c": 28.501}, "sites": [["Sc", "3a", 0, 0, 0], ["Sb", "3a", 0, 0, 0.2031], ["Se", "3a", 0, 0, 0.38], ["Se", "3a", 0, 0, 0.6077], ["Se", "3a", 0, 0, 0.8157]], "relaxed_in": "r²SCAN+rVV10", "starting_structure": "a calculated one, made by putting other elements into a structure from the Materials Project or the Crystallography Open Database and relaxing it with the learned potential PET-OMat"}, "ground_state": {"method": "r²SCAN+rVV10", "program": "dft", "energy_above_hull_meV_per_atom": 41, "band_gap_eV": 1.09, "band_gap_with_spin_orbit_eV": 0.83, "magnetic_order": "none"}, "notes_on_the_results": {"notes": ["G₀W₀ starts from r²SCAN without rVV10, whose gap on this structure is 1.11 eV.", "On 128 k-points, with the screening and the empty bands cut off at 100 eV, G₀W₀'s gap is an unconverged 1.27 eV. Extrapolating the mesh, from 50 and 128 points, changes that by −0.03 eV. Extrapolating the basis, by runs with harder PAW files and cutoffs of up to 400 eV on a coarser mesh, and by a remainder that is fitted to higher cutoffs in small cells, changes it by +0.08 eV. The numerical error is about ±0.06 eV, mostly from the basis.", "The remaining notes are on the crystal's structure and ground state.", "Another structure of this formula, one from Alexandria in space group P2_1/m, lies 14 meV per atom below the crystal."]}, "run_times": {"this_property": ["G₀W₀@r²SCAN quasiparticle energies with their ground state, 4 runs (5 atoms): from 7 s (4 k-points, 326 bands, 100 eV screening cutoff) to 22 s (50 k-points, 326 bands, 100 eV screening cutoff) on 4 vCPUs (AMD EPYC), summing to 56 s.", "G₀W₀@r²SCAN quasiparticle energies with their ground state, 2 runs (5 atoms): 16 s (128 k-points, 326 bands, 100 eV screening cutoff) and 19 s (4 k-points, 2,355 bands, 400 eV screening cutoff) on 16 vCPUs.", "r²SCAN+rVV10 single point with band energies (5 atoms, 100 k-points, bands at 8 k-points): 7 s on 4 vCPUs (AMD EPYC).", "r²SCAN single point, 2 runs (5 atoms): 6 s (100 k-points) and 7 s (392 k-points) on 4 vCPUs (AMD EPYC).", "r²SCAN single point with band energies, 4 runs (5 atoms, 100 k-points): from 7 s (bands at 60 k-points) to 9 s (bands at 19 k-points) on 4 vCPUs (AMD EPYC), summing to 31 s.", "r²SCAN+SOC single point with band energies (5 atoms, 100 k-points, with a search for the band edges over many further k-points): 9 s on 16 vCPUs (AMD EPYC).", "r²SCAN single point with band energies (5 atoms, 100 k-points, bands at 3 k-points): 6 s on 4 vCPUs (AMD EPYC).", "r²SCAN+rVV10 single point with band energies (5 atoms, 100 k-points, bands at 3 k-points): 6 s on 4 vCPUs (AMD EPYC).", "Together these used 20 vCPU-minutes."]}}